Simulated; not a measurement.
{"formula": "SnGeS2", "space_group": "Pmm2", "property": "plasma frequency and Fermi velocity", "method": {"name": "r²SCAN", "program": "The DFT code and BoltzTraP2 26.3.1", "known_error": "In our tests on 28 metals, its plasma frequencies missed the measured ones by 13% in the median and were mostly too high, most of all in the magnets Fe and FeSn, at 1.7 and 2.6 times the measured."}, "notes": ["BoltzTraP2 interpolated the bands from 13500 irreducible k-points. The sums over the Fermi surface are at 300 K, without spin–orbit coupling. The plasma frequency is Drude's, unscreened. All electrons are taken to have one mean free path λ, which isn't calculated. Correlations that make electrons heavier are left out."], "caution": "Some of these results are doubtful; see the notes after them.", "structure": {"cell": {"a": 3.832, "b": 5.663, "c": 4.286}, "sites": [["Sn", "1a", 0, 0, 0], ["Ge", "1d", 0.5, 0.5, 0.4846], ["S", "1b", 0, 0.5, 0.116], ["S", "1c", 0.5, 0, 0.5549]], "relaxed_in": "r²SCAN", "starting_structure": "a calculated one from the Alexandria database"}, "values": {"plasma_frequency_eV": 0.75, "rms_fermi_velocity_1e5_m_per_s": 4.91, "resistivity_times_mean_free_path_1e-16_ohm_m2": 435, "lowest_plasma_frequency_eV": 0.65, "highest_plasma_frequency_eV": 0.89, "resistivity_times_mean_free_path_along_best_axis_1e-16_ohm_m2": 336, "resistivity_times_mean_free_path_along_worst_axis_1e-16_ohm_m2": 549}, "ground_state": {"method": "r²SCAN", "program": "dft", "energy_above_hull_meV_per_atom": 141, "magnetic_order": "none"}, "notes_on_the_results": {"notes": ["The plasma frequency is 0.89 eV along c, 0.70 along a and 0.65 along b, with a root mean square of 0.75. On their own k-mesh, these sums have 0.021 states per eV and atom at the Fermi level.", "The resistivity times λ is 336 × 10⁻¹⁶ Ω m² along c, 478 along a and 549 along b, with a harmonic mean of 435.", "In this method it has few carriers, whose number rests on a slight overlap of the bands, so these figures are only rough.", "The remaining notes are on the crystal's structure and ground state.", "Started from a learned potential's guess instead, DFT relaxes the crystal into another form, with space group Pmm2 and 26.66 Å³ per atom, which is 23 meV per atom lower.", "Another structure of this formula, one from OQMD in space group Pmc2_1, lies 105 meV per atom below the crystal."]}, "run_times": {"this_property": ["r²SCAN single point with band energies, 7 runs (4 atoms, 480 k-points): from 15 s (bands at 320 k-points) to 23 s (bands at 354 k-points) on 4 vCPUs (Intel Xeon), summing to 2.2 min.", "r²SCAN single point with band energies, 8 runs (4 atoms, 480 k-points): from 8 s (bands at 918 k-points) to 29 s (bands at 3,375 k-points) on 16 vCPUs, summing to 2.5 min.", "BoltzTraP2, band interpolation and Boltzmann transport, 4 runs (4 atoms, 3 bands): from 4 s (140 irreducible k-points) to 35 s (2,448 irreducible k-points) on 4 vCPUs (AMD EPYC), summing to 52 s.", "BoltzTraP2, band interpolation and Boltzmann transport, 2 runs (4 atoms, 3 bands): 2.5 min (6,516 irreducible k-points) and 12 min (13,500 irreducible k-points) on 32 vCPUs (Intel Xeon).", "Together these used 8.5 vCPU-hours."]}}